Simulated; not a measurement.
{"step": "AlH2(N(CH3)2)* → AlH(N(CH3)2)* + H*", "face": "W(110)", "about": "Part of a network of reactions for the thermal atomic layer deposition of W on itself. The slab was cut from the crystal at rev-vdW-DF2's lattice (a = 3.172 Å), and is 6.7 Å thick, with its lowest 50% of atoms held. In rev-vdW-DF2's tests of this slab with Cl, CO and an adatom, a finer k-mesh than the energies' moved an energy of adsorption by up to 0.04 eV (2.1%), a wider cell (where the site was the same) by 0.010 eV (0.5%), and more held layers by 0.02 eV (0.8%), where the percentages are of those energies' mean size.", "method": "Plane-wave PAW DFT in our DFT code. rev-vdW-DF2 made the structures and vibrations, from starts that learned potentials proposed, and r²SCAN+rVV10, optB88-vdW and RPBE are single points on those structures. optB88-vdW is close kin to rev-vdW-DF2, so their agreement shows little, and RPBE has no dispersion, so it binds large fragments too weakly. A star marks what is adsorbed. Each fragment is alone in its cell on a clean face, where a film that grows is crowded and rough. Energies are electronic, with no zero-point energy unless they say so. The slab is W64, with its lowest 32 atoms held, in a cell of 1.14 nm² by 25 Å, with a dipole correction. Its k-mesh is 3×3 for structures and 3×3 for energies, which are extrapolated from a Gaussian smearing of 0.2 eV. Each energy had a search for lower electronic states. rev-vdW-DF2's also tested for a magnet, and the other methods have spin only where it found one. Wavenumbers are with the slab held still, so by the reduced mass the stretch of a bond to one of its atoms is too low, by up to about half where that atom is much the lighter. Reactants and products are each at their lowest found, and apart, from runs that aren't among those timed here. Free molecules and solids were relaxed in rev-vdW-DF2 too, in cells and meshes of their own, and each method has one cutoff for them and the slab. Atoms count as bonded within 1.22 times the sum of their covalent radii plus 0.1 Å, and hollows of different stacking aren't told apart.", "search": "The learned potential PET-MAD began 18 scans and 40 guesses with the bonds half made, and refined the lowest, which it also tried at 24 other places. Another learned potential climbed from 32 copies of the lowest tops. DFT tried 3 of the lowest paths, and a lower one may exist. Moves between sites and conformers are taken to be faster than the step. One calculator jumped between all these structures, which is the likely cause of any warning on its trajectory's energy.", "known_errors": ["Against 15 barriers of small molecules on Ru, Rh, Ir and NiAl, derived from measurements (three are those of functionals that match molecular beams, one of them RPBE), the mean absolute error was 0.41 eV (46% of the mean size) in rev-vdW-DF2, 0.50 (55%) in r²SCAN+rVV10, 0.35 (39%) in optB88-vdW and 0.16 (18%) in RPBE. On average rev-vdW-DF2 put the 7 from the gas 0.56 eV (77%) too low, the 5 splittings on the surface 0.29 eV (31%) too low and the 3 recombinations 0.28 eV (22%) too high. In rev-vdW-DF2, 29 differences between them of over 0.2 eV (0.87 on average) were 58% off, and 86% had the right sign. So rev-vdW-DF2 missed our pass mark (0.2 eV and 25%, with differences under 50% off and 85% right in sign). RPBE met it. Trends between faces are barely tested. No measured case had a halogen, a precursor or a large ligand, or was on Mo or a silicide.", "In all 26 whole reactions that were checked against tabulated enthalpies (of metal halides, carbonyls and RuO₄), all four methods put the way from the gaseous precursor to the film too far uphill, by a mean 1.6 to 1.9 eV a molecule (47% to 57% of the mean size). Their spread doesn't show this error, and how it's shared among the steps is unknown.", "A random 162 steps were searched again on PET-MAD alone, about three times as hard and from another seed. In rev-vdW-DF2 its top was over 0.1 eV lower (about 14% of a typical barrier) in 24, and that much higher in 11. Only 10 of the lower ones were converged saddles that lead to the products, and those were at most 0.5 eV lower.", "As a test of the program alone, VASP made r²SCAN+rVV10 single points on the same structures for 1099 steps of smaller fragments without spin. Its barriers differed from our DFT code's by a mean 0.004 eV (0.6% of their mean size), and by at most 0.03."], "outcome": "The top is a saddle that was converged on DFT's forces, with a negative curvature along its mode. DFT relaxations from its two sides gave the structures before and after it. Those could stop at 0.05 eV/Å, so either may be a shelf and no true minimum.", "top_above_the_reactants_eV": {"rev-vdW-DF2": 0.04, "r²SCAN+rVV10": 0.04, "optB88-vdW": 0.06, "RPBE": 0.05, "range": "0.02 eV, of values near zero (0.02 eV without RPBE)"}, "top_above_the_free_molecule_eV": {"rev-vdW-DF2": -3.4, "r²SCAN+rVV10": -3.93, "optB88-vdW": -3.24, "RPBE": -2.21, "range": "1.72 eV, 54% of their mean size (0.69 eV without RPBE)", "signs": "agree"}, "reaction_energy_eV": {"rev-vdW-DF2": -0.2, "r²SCAN+rVV10": -0.23, "optB88-vdW": -0.18, "RPBE": -0.2, "range": "0.05 eV, 25% of their mean size (0.05 eV without RPBE)", "signs": "agree"}, "rates": {"about": "By transition-state theory, at kT/h over the highest in free energy of the top and the two sides, with no tunnelling, diffusion or count of equivalent paths. Where two fragments meet, a constant is per site, and is to be multiplied by both coverages. The adsorbate's atoms vibrate harmonically on a rigid slab, with imaginary modes and those under 50 cm⁻¹ raised to that, which understates the entropy of what is loosely bound.", "°C": [200, 300, 400], "forward": {"rev-vdW-DF2_zero_point_change_to_the_top_eV": -0.03, "rev-vdW-DF2_prefactor_over_the_top_at_300_°C_per_s": "6.3e+12", "log10_rate_constant_per_s": {"rev-vdW-DF2": [12.7, 12.7, 12.8], "r²SCAN+rVV10": [12.7, 12.7, 12.8], "optB88-vdW": [12.5, 12.6, 12.7], "RPBE": [12.5, 12.6, 12.7], "range": [0.2, 0.1, 0.1], "range_without_RPBE": [0.2, 0.1, 0.1]}}, "backward": {"rev-vdW-DF2_zero_point_change_to_the_top_eV": -0.02, "rev-vdW-DF2_prefactor_over_the_top_at_300_°C_per_s": "7.3e+12", "log10_rate_constant_per_s": {"rev-vdW-DF2": [10.4, 10.9, 11.2], "r²SCAN+rVV10": [10.1, 10.6, 11.0], "optB88-vdW": [10.4, 10.9, 11.2], "RPBE": [10.3, 10.8, 11.1], "range": [0.3, 0.3, 0.2], "range_without_RPBE": [0.3, 0.3, 0.2]}}, "from_the_gas": {"about": "Of an ideal gas that is trapped at every collision, and then either leaves or takes this step, on 15 sites a nm².", "collisions_per_site_and_s_at_10_Pa": [9400.0, 8600.0, 7900.0], "log10_chance_per_collision": {"rev-vdW-DF2": [0.0, 0.0, 0.0], "r²SCAN+rVV10": [0.0, 0.0, 0.0], "optB88-vdW": [0.0, 0.0, 0.0], "RPBE": [0.0, 0.0, 0.0], "range": [0.0, 0.0, 0.0], "range_without_RPBE": [0.0, 0.0, 0.0]}}}, "in_rev-vdW-DF2": {"apart": {"AlH2(N(CH3)2)*": "Al to 4 W; N to 1 W; H to 1 W (×2)", "AlH(N(CH3)2)*": "Al to 3 W; N to 1 W; H to 1 W", "H*": "H to 3 W"}, "along_the_path": {"before": {"eV_against_the_top_on_the_structures_mesh": -0.05, "parting_Al1–H11_Å": 1.78, "bonded": "Al to 4 W; N to 1 W; H to 1 W (×2)"}, "top": {"eV_against_the_top_on_the_structures_mesh": 0.0, "parting_Al1–H11_Å": 2.0, "bonded": "Al to 4 W; N to 1 W; H to 1 W (×2)"}, "after": {"eV_against_the_top_on_the_structures_mesh": -0.22, "parting_Al1–H11_Å": 3.3, "bonded": "Al to 4 W; N to 1 W; H to 3 W; H to 1 W"}}, "at_the_top": {"bonds_to_the_slab_Å": {"Al1–W(s)": [2.56, 2.63, 2.77, 3.24], "N6–W(s)": [2.36], "H11–W(s)": [1.81], "H12–W(s)": [1.86]}, "own_bonds_Å": {"Al1–N6": 1.92, "C2–N6": 1.48, "N6–C7": 1.48, "Al1–H11": 2.0, "Al1–H12": 1.78}, "bader_charge_e": -0.2, "bader_charges_e": {"Al1": 1.61, "C2": 0.3, "N6": -1.32, "C7": 0.3}, "work_function_eV": {"clean": 5.02, "with_it": 4.18}, "d_band_centre_of_the_bonded_atoms_when_clean_eV": 0.0, "largest_move_of_a_slab_atom_Å": 0.13, "wavenumbers_cm-1": "398i 97 111 161 176 236 263 274 289 322 349 415 461 534 632 908 1006 1067 1095 1115 1120 1195 1375 1398 1403 1410 1423 1428 1441 1662 2872 2875 2924 2926 2988 2999", "structure_Å": "Al1 0.00 0.00 2.02; C2 1.48 -2.30 3.13; H3 1.37 -2.16 4.22; H4 0.62 -2.87 2.76; H5 2.40 -2.89 2.96; N6 1.59 -0.99 2.45; C7 2.70 -0.26 3.10; H8 3.66 -0.79 2.94; H9 2.79 0.76 2.69; H10 2.53 -0.18 4.19; H11 -0.76 -1.81 1.64; H12 0.83 1.57 1.89; W(s) -1.19 -1.10 0.03; W(s) -2.07 1.52 0.03; W(s) 1.69 -1.08 0.10; W(s) 0.71 1.58 0.04"}}, "notes": ["No barrier was sought between the gas and its adsorbed state."], "run_times": ["a search for a fragment's poses with the learned potential PET-MAD (76 atoms): 360 s on 16 vCPUs (AMD EPYC).", "a search for a step's saddles with the learned potential PET-MAD (76 atoms): 533 s on 16 vCPUs (AMD EPYC).", "rev-vdW-DF2 search for a saddle and its ends in our DFT code, with the learned potential PET-MAD choosing the steps, 2 runs (76 atoms): 823 to 1,772 s each on 16 vCPUs (Intel Xeon).", "rev-vdW-DF2 relaxation of a slab in our DFT code (64 atoms): 78 s on 16 vCPUs (Intel Xeon).", "rev-vdW-DF2 single point on a slab in our DFT code, with a search for lower electronic states, 3 runs (64 to 76 atoms): 122 to 322 s each on 16 vCPUs (AMD EPYC, Intel Xeon).", "r²SCAN+rVV10 single point on a slab in our DFT code, with a search for lower electronic states, 2 runs (64 to 76 atoms): 151 to 249 s each on 16 vCPUs (AMD EPYC, Intel Xeon).", "optB88-vdW single point on a slab in our DFT code, with a search for lower electronic states, 2 runs (64 to 76 atoms): 45 to 69 s each on 16 vCPUs (AMD EPYC).", "RPBE single point on a slab in our DFT code, with a search for lower electronic states, 2 runs (64 to 76 atoms): 29 to 104 s each on 16 vCPUs (AMD EPYC, Intel Xeon).", "searches for saddles and their ends with a learned potential, and not DFT (76 atoms): 22 s on one shared H100.", "rev-vdW-DF2 force constants of an adsorbate by finite differences in our DFT code, 2 runs (76 atoms): 1,057 to 1,113 s each on 16 vCPUs (AMD EPYC)."]}